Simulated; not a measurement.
{"formula": "Sr6Pd2O", "space_group": "P2_1/c", "property": "orbital make-up of the electronic states", "method": {"name": "r²SCAN, with Löwdin's projections of the states", "program": "our DFT code", "known_error": "In our tests on 61 crystals, our DFT code and VASP agreed within 0.05 eV on a centre and 1 point on a share nine times in ten, but another choice of orbitals often changes a share by 10 to 60% of itself, and typically moves a centre by 0.1 eV, or by 0.3 for an early metal's d and 0.7 for a metal's p."}, "notes": ["Our DFT code projects the states on free atoms' orbitals, made orthogonal by Löwdin's method, and our own script averages over energy, so counts and shares are approximate.", "A shell's centre is the mean energy of the middle 80% of its filled states, over all its element's atoms, and its marks are the means around their 10% and 90% points. Its count includes its share of the bonds, so a formally empty shell has one too.", "What a shell has below the lowest energy that is counted, as in the 2s bands of N, O and F, is left out, so its count can be short.", "Energies are from the Fermi level, and states are counted down to −12 eV. A shell may have gaps between its marks, so its centre is a mean and needn't be a level. Weight in a distant band can pull a mark far out, and the centre too.", "Densities of states are of both spins, and are converged to about 5%, except beside narrow peaks and in dips. Those at the Fermi level are averaged over about 0.1 eV, so beside a steep edge they take in its tail.", "The rest of the states lies in shells that aren't named, such as most elements' outer s, or in no orbital, as between the atoms. Most metals' empty p shells aren't projected on, so their neighbours' counts and shares take in part of that weight.", "The empty d shell of Sr is projected on for the shares, and not for the counts.", "The d shell of Sr is wide enough to take in part of the neighbours' states, so its weight at the Fermi level can be too high."], "structure": {"cell": {"a": 7.082, "b": 7.94, "c": 12.343, "beta": 123.63}, "sites": [["Sr", "4e", 0.1068, 0.0397, 0.2344], ["Sr", "4e", 0.2233, 0.6959, 0.0655], ["Sr", "4e", 0.3637, 0.1604, 0.0609], ["Pd", "4e", 0.2948, 0.1081, 0.7556], ["O", "2a", 0, 0, 0]], "relaxed_in": "r²SCAN", "starting_structure": "a calculated one from the Alexandria database"}, "values": {"filled_shells": {"Pd 4d": {"electrons_per_atom": 9.7, "centre_eV": -2.75, "lower_mark_eV": -2.9, "upper_mark_eV": -2.6}, "O 2p": {"electrons_per_atom": 5.4, "centre_eV": -4.25, "lower_mark_eV": -4.3, "upper_mark_eV": -3.6}}, "states_at_the_fermi_level_per_eV_per_atom": 0.32, "mean_states_per_eV_per_atom_in_ranges_from_the_fermi_level": {"−1.5 to 0 eV": 0.43, "−0.3 to 0 eV": 0.42, "0 to 0.3 eV": 0.49, "0 to 1.5 eV": 0.79}, "shares_at_the_fermi_level_percent": {"Sr 4d": 67, "Pd 4d": 3, "O 2p": 2, "the rest": 28}, "states_at_the_fermi_level_per_eV_per_atom_of_its_element": {"Sr 4d": 0.33, "Pd 4d": 0.05, "O 2p": 0.045}}, "ground_state": {"method": "r²SCAN", "program": "our DFT code", "energy_above_hull_meV_per_atom": 57, "magnetic_order": "none"}, "notes_on_the_results": {"notes": ["Within 1.5 eV of the Fermi level the density of states, per eV and atom and averaged over about 0.1 eV, is highest (1.17) at +0.95 eV. Within 1.5 eV of the Fermi level it is lowest (0.21) at the lower end of that range."]}, "run_times": {"this_property": ["Our DFT code, r²SCAN single point with density of states, 2 runs (18 atoms, 100 k-points, 630-point k-mesh for the density of states): 80 s to 2.8 min each on 16 vCPUs.", "Of these, the runs added for the analysis of the shells (methods run: r²SCAN) used 45 vCPU-minutes.", "Of these, the runs added for the analysis of the Fermi level (methods run: r²SCAN) used 21 vCPU-minutes.", "A calculation may also rest on runs that weren't added for it."]}}